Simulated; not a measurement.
{"material": "amorphous Sb₅Se₆₁S₃₄", "nominal_atomic_percent": {"S": 34.0, "Sb": 5.0, "Se": 61.0}, "how_its_cells_were_made": "A learned potential (a NEP) cooled 6 melts of about 100 atoms (starting temperature 1200 K) at 0.7 K/ps, under 0.3 GPa, and another, PET-MAD, annealed them. VASP, in r²SCAN+rVV10 without spin, then relaxed each glass's atoms and volume at 0 K. The melts were cooled under a load, which was chosen to bring six trial glasses near their measured densities. So fast a quench leaves more disorder than a real glass has, and the composition may really crystallise or unmix.", "cell": "Number 4 of 6. One cell's values scatter about the glass's.", "atoms_in_the_cell": {"S": 34, "Sb": 6, "Se": 61}, "structure": {"method": "A learned potential's quench, last relaxed in r²SCAN+rVV10 by our DFT code.", "cubic_cell_side_angstrom": 14.382, "positions_angstrom": {"S": [[12.59, 8.14, 13.4], [14.37, 2.26, 14.24], [2.82, 11.1, 8.92], [7.54, 6.31, 0.32], [12.48, 4.59, 12.39], [8.36, 10.53, 11.2], [11.88, 8.93, 5.17], [0.34, 2.13, 8.27], [3.73, 10.5, 13.41], [5.43, 11.45, 1.81], [6.54, 1.93, 12.01], [9.75, 5.62, 8.49], [1.68, 8.7, 2.49], [12.4, 4.07, 6.16], [12.14, 0.32, 6.65], [3.55, 9.13, 11.94], [3.1, 7.88, 1.29], [4.26, 13.13, 1.55], [0.01, 0.38, 4.06], [8.48, 8.67, 8.33], [9.31, 2.58, 10.05], [9.72, 4.77, 4.13], [5.09, 13.32, 11.81], [5.27, 3.57, 6.45], [1.12, 10.9, 7.74], [4.38, 11.67, 7.7], [3.98, 13.58, 7.09], [5.21, 0.8, 12.92], [0.77, 5.93, 0.03], [9.18, 12.0, 10.0], [12.53, 12.88, 9.6], [0.46, 10.47, 12.85], [6.64, 6.0, 3.93], [4.56, 3.98, 14.19]], "Sb": [[13.24, 4.41, 0.34], [6.78, 7.91, 2.23], [9.47, 7.34, 10.25], [9.28, 2.66, 12.66], [1.05, 8.66, 6.7], [10.26, 6.91, 1.31]], "Se": [[6.36, 8.75, 8.7], [7.24, 6.28, 11.18], [12.61, 9.72, 10.37], [0.27, 2.6, 10.33], [3.16, 12.48, 12.41], [5.44, 0.56, 1.78], [2.94, 3.53, 12.76], [8.33, 6.1, 5.29], [7.54, 1.17, 7.35], [3.99, 6.23, 2.51], [8.2, 13.88, 10.67], [12.57, 7.02, 4.33], [6.28, 10.24, 10.69], [10.47, 8.67, 13.76], [3.92, 8.98, 5.36], [2.78, 5.65, 8.44], [9.2, 1.41, 2.34], [6.28, 9.26, 4.89], [3.06, 13.31, 5.1], [14.35, 12.31, 1.33], [3.51, 4.06, 1.76], [12.79, 7.54, 2.05], [2.27, 2.47, 5.35], [10.18, 11.73, 5.91], [1.27, 4.55, 4.77], [1.3, 9.27, 11.38], [7.06, 3.39, 7.86], [6.06, 0.62, 4.12], [0.63, 0.39, 11.47], [11.48, 0.25, 8.75], [12.46, 11.07, 0.76], [7.51, 2.38, 3.75], [0.75, 13.39, 5.66], [9.15, 8.66, 2.87], [6.96, 7.7, 13.02], [9.81, 13.43, 14.18], [13.52, 3.87, 4.2], [6.72, 11.58, 4.83], [11.55, 12.05, 13.23], [3.03, 7.94, 8.78], [6.91, 11.17, 0.19], [13.55, 7.29, 7.92], [0.32, 13.35, 9.7], [13.01, 13.55, 2.9], [8.0, 11.92, 6.78], [4.48, 5.57, 6.67], [12.88, 7.54, 11.33], [13.65, 10.23, 5.24], [2.53, 2.44, 7.65], [10.36, 5.12, 12.68], [9.5, 3.22, 0.93], [1.76, 5.55, 12.47], [10.87, 3.94, 9.38], [12.51, 1.07, 0.05], [11.89, 8.91, 8.28], [10.52, 3.2, 5.47], [10.53, 13.97, 5.3], [6.53, 14.24, 9.05], [2.73, 10.21, 3.76], [11.44, 1.24, 12.34], [8.88, 11.9, 1.3]]}}, "density": {"method": "The volume that VASP's r²SCAN+rVV10 gave after the learned potential's quench.", "known_error": "It was about 4% under the measured density in 32 chalcogenide glasses and films.", "g_per_cm3": 3.7}, "thermal_conductivity": {"method": "Calculated by the harmonic theory of Allen and Feldman, in r²SCAN+rVV10 without spin, by our plane-wave PAW DFT code. That relaxed the cell's atoms again at its volume, to 0.003 eV/Å, and found its force constants by perturbation theory, at 300 eV and Γ. They were interpolated to 4×4×4 wavevectors. The long-ranged forces of the Born charges are left out in this cell, where the filled and empty levels at that k-point, which may be a defect's, lie within 0.5 eV, and the levels there are smeared by 0.05 eV. A mode's diffusivity sums its couplings to the others by the heat flux, and we gave that sum's delta function a Gaussian's standard deviation of 0.39 meV, which is four spacings of the lower half of the modes. The modes have Bose–Einstein statistics, and the structure is frozen at every temperature. Anharmonicity, the long free paths of sound waves, any electrons' heat and a film's interfaces are left out.", "known_error": "It usually reads low, and it failed its check on changes. For about 35 chalcogenide glasses and films at room temperature, it gave a median of about 0.75 of the measured value, and 0.6 to 1.15 for eight in ten. Most bulk selenides read about 0.7, as did Ge₂Sb₂Te₅, the best-measured film, while one laboratory's films and two Te-rich glasses mostly read high. It followed the changes among bulk Ge–Ga–Se glasses, but among like tellurides it did worse than assuming none. Other temperatures are unchecked, and many such glasses soften or crystallise below 600 K.", "at_300_k_w_per_m_k": 0.127, "along_x_y_and_z_at_300_k_w_per_m_k": [0.128, 0.136, 0.118], "by_temperature_w_per_m_k": {"100 K": 0.119, "150 K": 0.124, "200 K": 0.126, "250 K": 0.127, "300 K": 0.127, "400 K": 0.128, "500 K": 0.128, "600 K": 0.128}}, "run_times": ["r²SCAN+rVV10 relaxation, perturbation theory and Allen–Feldman sums in our DFT code (101 atoms): 871 s on 16 vCPUs (AMD EPYC)."]}